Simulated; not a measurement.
{"property": "migration barrier, by several methods", "host": "BN", "host_structure": "hexagonal", "defect": "interstitial Al", "charge": 3, "unpaired_electrons": 0, "definition": "The highest point of the lowest path that was found on which the guest can travel without end in at least one direction, counted from the defect's lowest form (a form is a relaxed local minimum), at a fixed charge and spin. As for diffusion in equilibrium, the path needn't pass through that form, though a guest that starts there has to get out of it first. The guest may take a host atom's site while that atom stays beside it (within 3.3 Å for the lowest form, unless the path has a lower one, and about 4.7 Å on the way, or 0.3 Å more in the larger cell). It leaves out the energy to form the defect, and any trapping at others. That path is r²SCAN's, for travel within the (0 0 1) plane. A rough first look in r²SCAN tried the charges +3 and +1. This one was taken as the lowest of those over part of the gap. It needn't be the stable one at a given Fermi level.", "in_every_method": "The structures are r²SCAN's, in fixed supercells on the host's measured lattice (Wyckoff, Crystal Structures, volume 1, 1963), and the other methods' values are at those. A method shares the doubts of those that it builds on. There is no zero-point, thermal or spin–orbit term, and the two functionals have no added dispersion term. The values are for supercells with no spin polarisation, and a state with opposite moments on two parts of the defect can be lower. A charged cell has a uniform background, and no correction, which would nearly cancel in a barrier.", "check_against_measurements": "Only the two functionals were set against measurements of anything like this defect. The search can miss a lower form or path, which no later method would mend, and a measured barrier can include trapping or be along a harder direction.", "methods": [{"method": "r²SCAN", "program": "dft", "how": "Plane-wave PAW DFT, on the host's measured lattice (Wyckoff, Crystal Structures, volume 1, 1963), with the supercell fixed and all atoms free, but for one far atom in each layer, whose two coordinates along the layer were fixed to keep the layers in register. Forms were relaxed from many starts and joined by climbing-image elastic bands, in r²SCAN at 420 eV, in 128 sites with one mean-value k-point. The search then went on from its low forms and hops in 432 sites with the Γ point. In all it took 65 relaxations and 39 bands in r²SCAN. r²SCAN's barrier is from single points on the deciding structures, at 520 eV with one mean-value k-point. Those runs were made earlier, and aren't among the times below.", "known_error": "It missed 10 loosely measured barriers of interstitials, most in nitrides, by 0.43 eV on average (at worst 1.15 too low).", "barrier_eV": 0.66}, {"method": "HSE06", "program": "dft", "how": "r²SCAN's value, plus the change from r²SCAN to HSE06 in self-consistent single points, in 128 sites at 520 eV with one mean-value k-point.", "known_error": "With its own structures it did about as well as r²SCAN on those.", "barrier_eV": 0.62}, {"method": "RPA+ on r²SCAN's orbitals", "program": "dft", "how": "r²SCAN's value, plus the change from r²SCAN to exact exchange with random-phase correlation and a local short-range correction, evaluated once on r²SCAN's orbitals. That is for the whole cell of 128 sites at 500 eV, without the cores' correlation, at the one k-point (½, ½, 0).", "known_error": "It wasn't checked on this sort of defect, and was no nearer than r²SCAN to other guests' measured barriers. Another k-point moved its change by up to 0.24 eV in a test with a small gap, and by 0.03 or less in four others.", "barrier_eV": 0.48, "each_run_with_its_scf": ["16.0 minutes on 32 vCPUs, with 20 GiB", "17.1 minutes on 32 vCPUs, with 20 GiB"]}, {"method": "RPA+ on HSE06's orbitals", "program": "dft", "how": "HSE06's value, plus the change from HSE06 to exact exchange with random-phase correlation and a local short-range correction, evaluated once on HSE06's orbitals. That is for the whole cell of 128 sites at 500 eV, without the cores' correlation, at the one k-point (½, ½, 0).", "known_error": "It wasn't checked on this sort of defect, and was no nearer than r²SCAN to other guests' measured barriers. Other k-points moved its change by up to 0.05 eV in five hops in Si and Ge.", "barrier_eV": 0.5, "each_run_with_its_scf": ["17.8 minutes on 32 vCPUs, with 24 GiB", "24.0 minutes on 32 vCPUs, with 24 GiB"]}, {"method": "CCSD(T) embedded in RPA+", "program": "dft", "how": "The value in RPA+ on HSE06's orbitals, plus the change when coupled cluster with singles, doubles and perturbative triples replaces it for 64 electrons on and around 1 Al, 9 B and 8 N, in the same cell and at the same k-point. It keeps about 8 to 11 virtual natural orbitals for each occupied one, with an MP2 correction for more. The rest of the crystal stays in RPA+.", "known_error": "It wasn't checked on this sort of defect, and was no nearer than r²SCAN to other guests' measured barriers. A larger region or more virtual orbitals moved it by up to 0.03 eV in five simple closed-shell hops.", "barrier_eV": 0.52, "each_run_with_its_scf_and_rpa": ["51.9 minutes on 32 vCPUs, with 42 GiB", "49.6 minutes on 32 vCPUs, with 42 GiB"]}], "warnings_in_those_runs": {"correlation_precision": "With these settings, the correlated method runs partly below double precision."}, "structures": {"about": "r²SCAN's places in the smaller cell, in Å, of the atoms near the change, at the minimum and then at the saddle, where like atoms are paired by nearness. The saddle needn't lie beside the minimum, so the arrows needn't show a single hop, and an atom's periodic image may be nearer to the guest than the place that is shown. A star marks CCSD(T)'s region.", "unit_cell_ang": [[2.504, 0.0, 0.0], [-1.252, 2.169, 0.0], [0.0, 0.0, 6.661]], "supercell_ang": [[10.016, 0.0, 0.0], [-5.008, 8.674, 0.0], [0.0, 0.0, 13.322]], "atoms": ["Al* 0.00 0.00 0.00 → 0.56 -0.32 -0.34", "B* 1.30 -0.75 -1.78 → 1.28 -0.74 -2.47", "N* 1.25 -0.72 -4.92 → 1.24 -0.72 -4.20", "N* 2.51 -1.45 -1.79 → 2.48 -1.43 -1.91", "B* 0.00 -1.45 -4.95 → -0.03 -1.46 -4.65", "B* 1.25 0.72 -4.95 → 1.25 0.76 -4.64", "B* 2.51 -1.45 -4.97 → 2.53 -1.46 -4.64", "N* 0.00 -1.42 -1.54 → -0.01 -1.42 -1.80", "N* 1.23 0.71 -1.54 → 1.23 0.72 -1.81", "N* 1.23 -0.71 1.55 → 1.27 -0.73 1.40", "N* 0.00 1.42 1.54 → 0.03 1.42 1.49", "N* -1.23 -0.71 1.54 → -1.22 -0.74 1.51", "N* -1.23 0.71 -1.54 → -1.26 0.73 -1.75", "B* -1.30 -0.75 -1.78 → -1.32 -0.72 -1.87", "B* -1.30 0.75 1.78 → -1.25 0.72 1.58", "B* 0.00 1.50 -1.78 → -0.04 1.51 -1.87", "B* 1.30 0.75 1.78 → 1.29 0.76 1.67", "B* 0.00 -1.50 1.78 → -0.01 -1.50 1.67", "B 2.51 -2.90 -1.74 → 2.49 -2.88 -1.78", "B 3.77 -0.72 -1.74 → 3.74 -0.72 -1.78", "N -1.25 -0.72 -4.92 → -1.25 -0.72 -4.79", "N 0.00 -2.89 -4.95 → 0.00 -2.88 -4.80", "N 0.00 1.45 -4.92 → 0.00 1.44 -4.79", "N 2.50 1.45 -4.95 → 2.49 1.44 -4.81", "N 2.50 -2.89 -4.98 → 2.50 -2.88 -4.81", "N 3.76 -0.72 -4.98 → 3.74 -0.73 -4.82", "B 0.00 -2.93 -1.61 → -0.02 -2.92 -1.74", "B 2.53 1.46 -1.61 → 2.52 1.47 -1.75", "N 1.25 -3.61 -1.65 → 1.24 -3.60 -1.73", "N 3.75 0.72 -1.65 → 3.74 0.73 -1.73", "B 1.25 -3.62 -4.98 → 1.25 -3.62 -4.86", "B 3.76 0.72 -4.98 → 3.76 0.72 -4.86", "B -1.26 0.72 -4.95 → -1.26 0.73 -4.85", "B 2.53 -1.46 1.62 → 2.57 -1.48 1.57"]}, "run_times": ["r²SCAN single point, in the DFT code, 2 runs (129 atoms): 11 s each on 16 vCPUs (AMD EPYC).", "HSE06 single point, in the DFT code, 2 runs (129 atoms): 35 to 42 s each on 16 vCPUs (AMD EPYC).", "RPA+ single point on r²SCAN's orbitals, in the DFT code, 2 runs (129 atoms): 960 to 1,026 s each on 32 vCPUs (AMD EPYC).", "RPA+ single point on HSE06's orbitals, in the DFT code, 2 runs (129 atoms): 1,071 to 1,440 s each on 32 vCPUs (AMD EPYC).", "CCSD(T) within RPA+ single point on HSE06's orbitals, in the DFT code, 2 runs (129 atoms): 2,980 to 3,113 s each on 32 vCPUs (AMD EPYC)."]}